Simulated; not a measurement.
{"formula": "Ni0.875Zn0.125WO4", "space_group": "P2/c", "property": "random alloy", "of": {"alloy": "Ni1-xZnxWO4", "x": 0.125}, "method": {"name": "r²SCAN+U (U = 2.4 eV on Ni and 3 eV on W) on a special quasirandom cell of 96 atoms, at 0 K and without the entropy of mixing; the gap is HSE06's without spin–orbit coupling, from that cell's highest filled level to its lowest empty one", "program": "The DFT code, and icet 4.0 for the arrangement", "known_error": "In our tests on 44 magnetic insulators of 3d metals, HSE06 missed the measured gap, mostly an edge of absorption, by 0.7 eV on average, and was usually too wide."}, "notes": ["The gap is that of one small arrangement, whose outermost levels may lie on a few atoms, so it can differ in a larger cell.", "In our tests two codes' mixing energies differed by up to 1.3 meV per atom, which here would be 0.07 eV in the interaction parameter.", "r²SCAN+U can choose the wrong magnetic order for an end member, or give one to a crystal that really has none.", "The cell holds only 2 Zn atoms, so it is a rough stand-in for a random alloy.", "The distances are means over each shared site's 6 nearest atoms.", "The formation energy is relative to Ni's fitted energy, hcp Zn, W's fitted energy and O₂'s fitted energy."], "values": {"band_gap_eV": 4.06, "mixing_energy_meV_per_atom": 0.2, "interaction_parameter_eV_per_shared_site": 0.013, "formation_energy_eV_per_atom": -1.958, "net_spin_moment_μB_per_atom": 0.0, "mean_sizes_of_spin_moments_in_atomic_spheres_μB": {"Ni": 1.7}, "density_g_per_cm3": 7.92, "volume_Å3_per_atom": 10.75, "volume_above_vegards_law_percent": -0.1, "mean_nearest_neighbour_distances_Å": {"Ni–O": 2.07, "Zn–O": 2.09}}, "structure": {"cell": {"a": 4.618, "b": 5.677, "c": 4.918, "beta": 90.04}, "sites": [[{"Ni": 0.875, "Zn": 0.125}, "2e", 0, 0.1606, 0.25], ["W", "2f", 0.5, 0.6803, 0.25], ["O", "4g", 0.2422, 0.1228, 0.5969], ["O", "4g", 0.2813, 0.3922, 0.0676]], "relaxed_in": "r²SCAN+U", "starting_structure": "one between the relaxed NiWO4 and ZnWO4, both begun in the structure of NiWO4, which is a measured one from the Crystallography Open Database"}, "ground_state": {"method": "r²SCAN+U", "program": "dft", "energy_above_hull_meV_per_atom": 0}, "notes_on_the_results": {"notes": ["The cell's spins were started in the antiferromagnetic order that was found for NiWO4. No other start was tried, so a lower state may exist, and a real alloy's spins may be disordered. The mixing energy is taken from each end member's own lowest state, which for ZnWO4 has no moments.", "The structure is the supercell's average, in NiWO4's symmetry, and the atoms lie up to 0.09 Å from its sites. A learned potential took the relaxation's first steps, and DFT finished it."]}, "run_times": {"this_property": ["r²SCAN+U single point, 15 runs: from 8 s (12 atoms, 72 k-points, light settings) to 84 s (24 atoms, 150 k-points, spin-polarised) on 4 vCPUs, summing to 5.2 min.", "r²SCAN+U single point, 6 runs (24 atoms, spin-polarised, light settings): from 7 s (36 k-points) to 10 s (45 k-points) on 16 vCPUs (AMD EPYC), summing to 53 s.", "r²SCAN+U relaxation (12 atoms, 72 k-points, spin-polarised, 7 steps): 41 s on 4 vCPUs (Intel Xeon Platinum 8488C).", "r²SCAN+U single point with band energies, 3 runs (24 atoms, spin-polarised): from 61 s (150 k-points, bands at 26 k-points) to 69 s (24 k-points, bands at 15 k-points) on 4 vCPUs, summing to 3.3 min.", "r²SCAN+U+SOC single point with band energies (24 atoms, 24 k-points, bands at 15 k-points): 99 s on 16 vCPUs (AMD EPYC).", "The learned potential PET-MAD, first guess at the structure, which DFT may not use (12 atoms): 12 s on 4 vCPUs (AMD EPYC).", "r²SCAN+U single point, 2 runs (12 atoms): 13 s (72 k-points, spin-polarised) and 15 s (300 k-points) on 4 vCPUs (AMD EPYC).", "r²SCAN+U single point (96 atoms, 4×4×4 k-mesh, spin-polarised): 7.4 min on 16 vCPUs (AMD EPYC).", "r²SCAN+U relaxation (12 atoms, 72 k-points, 6 steps): 15 s on 4 vCPUs (AMD EPYC).", "r²SCAN+U relaxation (96 atoms, 12 k-points, spin-polarised, 6 steps): 2.9 min on 16 vCPUs (AMD EPYC).", "r²SCAN+U single point with band energies, 4 runs: from 7 s (12 atoms, 300 k-points, bands at 49 k-points) to 11 min (96 atoms, 4×4×4 k-mesh, bands at 36 k-points, spin-polarised) on 16 vCPUs (AMD EPYC), summing to 22 min.", "The learned potential PET-OMat, relaxations of the shaken end members, with the choice of their supercell (96 atoms): 50 s on 4 vCPUs (AMD EPYC).", "icet and the learned potential PET-OMat, search for a special quasirandom structure, and its relaxation to start DFT from (96 atoms): 36 s on 4 vCPUs (AMD EPYC).", "HSE06 single point with band energies (96 atoms, 8 k-points, bands at 2 k-points, spin-polarised): 5.6 min on 32 vCPUs (AMD EPYC).", "Together these used 13 vCPU-hours.", "Of these, the runs added for a random alloy's supercell (methods run: r²SCAN+U, a learned potential, HSE06) used 13 vCPU-hours.", "A calculation may also rest on runs that weren't added for it.", "Its runs, timed or not, include those on its pure end members."]}}